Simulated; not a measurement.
{"material": "amorphous SiO₂/largely crystalline HfO₂ with an oxide layer of 50% Ca and 50% Ta", "family": "dipole layers between amorphous silica and largely crystalline hafnia", "design": {"dopant": "Ta", "codopant": "Ca", "share": 50}, "added_cations_1e14_per_cm2": {"Ca": 3.63, "Ta": 3.63}, "method": "Learned potentials made this structure. NEP89 quenched the two films, and PET-MAD relaxed them, and then, with every mass set to 25 u, melted the middle of the stack at 5000 K, held it at 3200 K for 4.5 ps, cooled it to 1400 K in 9 ps and then to 100 K, and relaxed it. r²SCAN at 500 eV (PAW, Γ point, dipole correction) then relaxed it for up to 12 steps, towards 0.12 eV/Å. Atoms tagged 0 stayed where the potentials put them, and those tagged 2 moved as one body. The undoped stacks' and crystalline oxides' values were calculated beforehand in the DFT code, with the same PAW files. A threshold shift is the vacuum step of a blank, which is the same stack with a layer of HfO₂, less this stack's.", "check_against_measurements": "This method missed its check: for six elements, differences between mean shifts were 0.32 V off, where 0.25 was allowed and predicting no change gives 0.44. That supports a large change's direction, and not its size. The other quantities are unchecked. No measured shift was compared for Ca.", "limits": "There is no silicon channel, gate metal or fixed charge, and the layer was put at the interface by hand. The potentials have no explicit long-range electrostatics. PET-MAD's energies favour large dipoles more than r²SCAN's do, so it probably exaggerates differences between layers. The slab's free faces can set its gap. The melt's height is fixed by an assumed volume for each oxide, which the added thickness mostly repeats.", "note": "This is one small glass. Its step scatters from glass to glass by 0.6 to 1.2 V, depending on the layer, so only the mean of many is a prediction. A state's shares are as the DFT code divides it among the atoms, and another division would give other shares.", "zero_of_the_shifts": "The blank only adds HfO₂ to HfO₂, which should shift nothing, yet its vacuum step lies 0.26 ± 0.05 V from that of the stack with no layer, for an unknown cause. So the zero of these shifts is unsure by about that much, and those from the blank were mostly more negative than the measured ones.", "threshold_shift_of_all_cells_V": {"mean": -0.554, "standard_error": 0.076, "cells": 128, "mean_from_the_stack_with_no_layer": -0.289}, "r2SCAN": {"vacuum_step_hafnia_less_silica_eV": -1.405, "slab_gap_eV": 3.629, "highest_filled_state_shares": {"O": 0.93, "Si": 0.01, "Hf": 0.04, "Ta": 0.0, "Ca": 0.01}, "lowest_empty_state_shares": {"O": 0.36, "Si": 0.0, "Hf": 0.14, "Ta": 0.49, "Ca": 0.0}, "threshold_shift_V": -0.203, "largest_force_left_eV_per_angstrom": 0.596, "dopants": {"Ca": {"effective_coordination_number": 4.87, "oxygen_bond_angstrom": 2.326, "share_of_its_oxygens_on_Si": 0.26, "share_of_its_oxygens_on_Hf": 0.58}, "Ta": {"effective_coordination_number": 5.32, "oxygen_bond_angstrom": 1.962, "share_of_its_oxygens_on_Si": 0.2, "share_of_its_oxygens_on_Hf": 0.65}}, "Si_O_Si_bridges": 45, "oxygens_on_one_Si": 7, "O_O_bonds": 0}, "structure_from_the_learned_potentials": {"cell_angstrom": [10.5, 10.5, 29.0], "elements": "O O O Si O Si O Si O O O Si Si O Si O Si O O Si O O O Si Si O O O Si Si O Si O Si O Si O Si O Si O O Si O Si O O O O Si O O O O O O O O O O Si O Si O Si O O O O O Si O Hf Hf O Hf O O O O O O Hf O Hf Hf O Hf O Hf O O O O O Hf Hf Hf O O Hf O Hf O O O O Hf Hf O O O Hf O O O Hf O O Hf O O O Hf O O O O O O Hf O Hf O O O Hf O O Hf O O Hf O O Ta Ta O Ca O Ca Ta O O O Ta O O Ca O O Ca O O O O", "tags": "1110100110100011111010010000001110010101011001001011010100111100100011102221121221221211112211121112121211212121221211222122212121112122121212211111111111111111111111", "positions_angstrom": [[2.622, 5.725, 9.888], [4.521, 1.135, 12.507], [4.691, 0.358, 9.86], [3.048, 6.274, 8.437], [5.716, 6.028, 10.07], [3.704, 4.766, 5.972], [3.866, 1.414, 7.482], [4.809, 10.442, 11.434], [9.675, 0.356, 12.194], [5.513, 8.206, 5.357], [2.04, 2.422, 14.133], [8.765, 9.824, 6.29], [5.03, 0.634, 8.299], [2.208, 0.648, 5.533], [2.09, 9.719, 11.537], [6.427, 7.231, 12.126], [5.669, 7.247, 9.01], [8.561, 8.55, 11.491], [8.367, 1.735, 9.907], [8.962, 6.721, 6.481], [9.118, 5.411, 13.797], [8.94, 5.704, 7.76], [10.147, 10.12, 5.445], [2.91, 5.9, 13.427], [7.987, 1.631, 8.276], [7.657, 6.452, 5.51], [0.04, 3.918, 8.918], [5.44, 9.821, 7.407], [5.764, 9.775, 5.8], [8.961, 4.293, 8.557], [3.644, 9.309, 11.778], [6.958, 8.486, 11.304], [0.755, 1.505, 8.97], [3.611, 1.467, 5.882], [2.461, 5.691, 5.369], [5.468, 5.807, 11.727], [8.666, 0.412, 7.479], [8.674, 2.964, 10.936], [1.766, 6.825, 7.616], [0.832, 10.39, 9.017], [6.324, 6.992, 7.554], [8.29, 4.29, 10.052], [2.95, 4.564, 10.985], [6.371, 1.542, 8.349], [6.106, 6.777, 5.949], [6.266, 9.87, 11.82], [8.414, 3.063, 7.627], [5.112, 5.533, 5.546], [2.088, 10.043, 9.953], [1.471, 6.856, 6.006], [6.505, 8.437, 9.727], [10.019, 9.787, 9.735], [4.819, 0.511, 5.205], [2.132, 4.934, 12.349], [8.879, 8.308, 6.886], [4.502, 4.409, 11.351], [3.632, 4.993, 7.592], [3.628, 3.132, 5.559], [0.769, 8.796, 11.818], [10.344, 2.838, 11.198], [9.834, 9.508, 11.344], [4.226, 6.526, 12.644], [1.202, 9.896, 5.952], [1.726, 8.403, 5.472], [7.834, 4.441, 13.493], [1.096, 9.805, 7.556], [4.09, 7.516, 8.635], [7.354, 10.024, 5.473], [8.224, 3.149, 12.488], [2.285, 3.194, 10.361], [0.822, 2.86, 9.814], [10.402, 6.494, 5.739], [4.057, 9.28, 23.361], [9.314, 9.275, 23.373], [5.204, 0.527, 23.795], [3.023, 9.132, 19.703], [1.51, 3.997, 20.076], [0.278, 2.275, 21.976], [4.598, 9.622, 18.683], [5.53, 5.779, 21.976], [5.2, 4.03, 23.79], [1.573, 7.557, 20.048], [4.053, 5.777, 23.36], [8.06, 2.275, 21.79], [8.233, 9.251, 19.654], [1.395, 0.527, 22.258], [6.821, 3.948, 20.142], [1.486, 8.518, 15.076], [10.101, 9.2, 15.13], [7.987, 5.743, 19.562], [0.281, 9.277, 21.978], [8.055, 5.779, 21.789], [1.914, 0.614, 20.09], [9.553, 0.469, 20.013], [4.254, 2.151, 18.38], [1.39, 7.526, 22.254], [5.377, 3.896, 18.604], [2.836, 2.461, 19.675], [6.949, 7.598, 20.163], [2.764, 0.532, 23.734], [0.264, 1.764, 13.104], [10.457, 7.522, 23.788], [2.835, 5.641, 19.556], [5.2, 7.528, 23.792], [1.45, 2.369, 18.084], [7.015, 0.45, 20.052], [8.018, 0.528, 23.752], [5.536, 7.741, 18.189], [4.054, 2.277, 23.363], [2.786, 10.004, 14.842], [2.803, 5.774, 21.771], [4.377, 1.763, 15.455], [1.391, 4.025, 22.256], [2.809, 9.288, 21.773], [9.666, 9.474, 17.846], [5.535, 9.28, 21.981], [8.073, 2.209, 19.608], [4.115, 4.066, 20.19], [2.76, 4.028, 23.729], [9.312, 2.273, 23.373], [0.275, 5.774, 21.973], [6.294, 5.781, 18.366], [8.015, 7.528, 23.746], [6.645, 4.028, 22.272], [10.457, 4.024, 23.79], [9.455, 2.092, 18.002], [2.807, 2.275, 21.772], [9.876, 1.825, 14.711], [2.761, 7.529, 23.724], [1.543, 9.427, 18.357], [0.351, 0.612, 18.578], [9.293, 4.024, 19.846], [9.309, 5.773, 23.372], [9.388, 7.361, 19.367], [8.014, 4.026, 23.746], [8.064, 9.285, 21.79], [0.032, 3.972, 18.293], [10.461, 0.524, 23.793], [1.043, 5.78, 18.384], [6.649, 0.528, 22.275], [4.009, 7.301, 19.535], [5.534, 2.277, 21.982], [6.644, 7.528, 22.273], [4.998, 7.803, 16.402], [6.453, 4.982, 12.864], [9.111, 5.544, 15.811], [3.379, 1.12, 14.062], [7.771, 7.265, 15.471], [5.479, 0.599, 17.237], [9.88, 7.109, 16.681], [5.589, 6.614, 14.689], [8.511, 8.896, 16.179], [8.668, 4.997, 17.643], [7.529, 10.41, 15.839], [7.274, 8.825, 17.899], [0.533, 7.665, 18.219], [3.543, 5.213, 14.722], [1.907, 7.114, 13.823], [8.208, 2.12, 16.029], [3.661, 4.848, 17.864], [1.854, 0.519, 12.503], [2.686, 3.716, 16.037], [7.58, 4.154, 15.115], [0.115, 4.455, 16.151], [6.814, 2.47, 17.992], [1.824, 7.651, 16.756]]}, "structure_after_r2SCAN": {"cell_angstrom": [10.5, 10.5, 29.0], "elements": "O O O Si O Si O Si O O O Si Si O Si O Si O O Si O O O Si Si O O O Si Si O Si O Si O Si O Si O Si O O Si O Si O O O O Si O O O O O O O O O O Si O Si O Si O O O O O Si O Hf Hf O Hf O O O O O O Hf O Hf Hf O Hf O Hf O O O O O Hf Hf Hf O O Hf O Hf O O O O Hf Hf O O O Hf O O O Hf O O Hf O O O Hf O O O O O O Hf O Hf O O O Hf O O Hf O O Hf O O Ta Ta O Ca O Ca Ta O O O Ta O O Ca O O Ca O O O O", "tags": "1110100110100011111010010000001110010101011001001011010100111100100011102221121221221211112211121112121211212121221211222122212121112122121212211111111111111111111111", "positions_angstrom": [[2.568, 5.672, 9.841], [4.335, 0.947, 12.484], [4.686, 0.289, 9.844], [3.048, 6.274, 8.437], [5.753, 5.908, 9.918], [3.704, 4.766, 5.972], [3.866, 1.414, 7.482], [4.726, 10.307, 11.401], [9.751, 0.226, 12.029], [5.513, 8.206, 5.357], [2.071, 2.24, 14.28], [8.765, 9.824, 6.29], [5.03, 0.634, 8.299], [2.208, 0.648, 5.533], [2.019, 9.549, 11.532], [6.428, 7.049, 12.054], [5.661, 7.216, 8.983], [8.507, 8.454, 11.492], [8.389, 1.604, 9.864], [8.962, 6.721, 6.481], [8.953, 4.903, 13.586], [8.94, 5.704, 7.76], [10.147, 10.12, 5.445], [2.896, 5.879, 13.137], [7.987, 1.631, 8.276], [7.657, 6.452, 5.51], [0.04, 3.918, 8.918], [5.44, 9.821, 7.407], [5.764, 9.775, 5.8], [8.961, 4.293, 8.557], [3.584, 9.121, 11.634], [6.91, 8.378, 11.311], [0.549, 1.463, 8.916], [3.611, 1.467, 5.882], [2.461, 5.691, 5.369], [5.432, 5.639, 11.518], [8.666, 0.412, 7.479], [8.646, 2.815, 10.884], [1.766, 6.825, 7.616], [0.739, 10.362, 9.006], [6.324, 6.992, 7.554], [8.295, 4.19, 10.057], [2.903, 4.433, 10.839], [6.371, 1.542, 8.349], [6.106, 6.777, 5.949], [6.166, 9.72, 11.87], [8.414, 3.063, 7.627], [5.112, 5.533, 5.546], [1.966, 10.194, 10.038], [1.471, 6.856, 6.006], [6.472, 8.386, 9.737], [9.949, 9.605, 9.618], [4.819, 0.511, 5.205], [2.084, 4.81, 12.212], [8.879, 8.308, 6.886], [4.462, 4.254, 11.127], [3.632, 4.993, 7.592], [3.628, 3.132, 5.559], [0.72, 8.57, 11.631], [10.304, 2.745, 11.216], [9.809, 9.342, 11.229], [4.162, 6.443, 12.276], [1.202, 9.896, 5.952], [1.726, 8.403, 5.472], [7.593, 4.054, 13.297], [1.096, 9.805, 7.556], [4.09, 7.516, 8.635], [7.354, 10.024, 5.473], [7.945, 2.778, 12.322], [2.234, 3.062, 10.254], [0.735, 2.786, 9.79], [10.402, 6.494, 5.739], [3.788, 8.517, 23.041], [9.045, 8.512, 23.053], [4.935, -0.236, 23.475], [2.761, 8.425, 19.381], [1.256, 3.25, 19.767], [0.008, 1.512, 21.656], [4.41, 8.904, 18.548], [5.26, 5.016, 21.656], [4.931, 3.267, 23.47], [1.295, 6.857, 19.732], [3.784, 5.014, 23.04], [7.791, 1.512, 21.47], [8.002, 8.523, 19.366], [1.126, -0.236, 21.938], [6.552, 3.199, 19.811], [1.534, 8.218, 15.114], [10.11, 8.713, 15.135], [7.726, 4.99, 19.251], [0.011, 8.514, 21.658], [7.786, 5.016, 21.469], [1.646, -0.182, 19.769], [9.311, -0.225, 19.727], [4.033, 1.368, 18.114], [1.121, 6.763, 21.934], [5.118, 3.137, 18.254], [2.585, 1.692, 19.359], [6.693, 6.862, 19.834], [2.495, -0.231, 23.414], [0.287, 1.542, 13.12], [10.188, 6.758, 23.468], [2.597, 4.884, 19.267], [4.93, 6.764, 23.471], [1.174, 1.606, 17.849], [6.765, -0.296, 19.732], [7.749, -0.236, 23.431], [5.306, 7.035, 17.95], [3.785, 1.514, 23.043], [2.788, 9.789, 15.092], [2.534, 5.01, 21.451], [4.749, 1.25, 15.252], [1.122, 3.262, 21.936], [2.54, 8.525, 21.453], [9.425, 8.727, 17.701], [5.266, 8.517, 21.661], [7.829, 1.468, 19.285], [3.857, 3.317, 19.852], [2.491, 3.265, 23.409], [9.043, 1.51, 23.053], [0.006, 5.011, 21.653], [6.041, 5.065, 18.039], [7.745, 6.765, 23.426], [6.376, 3.265, 21.952], [10.188, 3.261, 23.47], [9.19, 1.36, 17.671], [2.538, 1.512, 21.452], [9.719, 1.449, 14.574], [2.492, 6.766, 23.403], [1.36, 8.701, 17.875], [0.096, -0.109, 18.274], [9.054, 3.265, 19.54], [9.04, 5.01, 23.052], [9.155, 6.586, 19.099], [7.745, 3.263, 23.426], [7.795, 8.522, 21.47], [-0.215, 3.208, 17.995], [10.192, -0.239, 23.473], [0.826, 5.024, 18.081], [6.38, -0.235, 21.955], [3.714, 6.574, 19.196], [5.265, 1.514, 21.662], [6.375, 6.765, 21.953], [4.784, 7.402, 16.18], [6.308, 4.769, 12.686], [8.865, 4.947, 15.58], [3.36, 0.886, 14.16], [7.641, 6.726, 15.153], [5.302, -0.21, 17.016], [9.584, 6.479, 16.507], [5.512, 6.518, 14.348], [8.377, 8.288, 15.963], [8.426, 4.279, 17.375], [7.388, 9.752, 15.516], [7.045, 8.169, 17.603], [0.31, 6.934, 17.956], [3.569, 5.227, 14.42], [1.957, 7.133, 13.573], [7.798, 1.508, 15.653], [3.436, 4.178, 17.561], [1.8, 0.144, 12.747], [2.195, 4.271, 15.755], [7.32, 3.681, 14.879], [-0.098, 3.923, 15.851], [6.589, 1.742, 17.675], [1.6, 6.724, 16.426]]}, "run_times": ["melt and quench of 2 cells with the learned potential PET-MAD, 64 runs (166 atoms): 2,098 to 5,606 s each on 4 vCPUs (AMD EPYC, Intel Xeon).", "r²SCAN relaxation, 128 runs (166 atoms): 123 to 838 s each on 16 vCPUs (AMD EPYC, Intel Xeon).", "HSE06 single point, 4 runs (166 atoms): 647 to 908 s each on 16 vCPUs (AMD EPYC, Intel Xeon)."]}